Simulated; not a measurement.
{"formula": "Ag2CuBr6", "space_group": "P2_1/c", "property": "magnetic ground state among collinear orders", "method": {"name": "r²SCAN+rVV10", "program": "dft", "known_error": "On oxides and halides that come out as metals without a U in our tests, it told rightly whether a magnet has a net moment or is an antiferromagnet in 25 of 44, and gave moments to 32 of 38 that have no magnetic order. Its competing phases and elements may have used any of our builds. Put on one zero, their energies agreed within 0.13 meV per atom in nine of ten, but about one magnetic run in fifty ended in another state."}, "notes": ["The moments are spins alone, and a site's is that within a sphere whose radius is about 0.4 of its atom's shortest bond.", "A label such as Br1 counts that element's sites, in the structure's order.", "r²SCAN binds monovalent Cu in halides too weakly against divalent Cu and the metal, by 0.3 to 0.5 eV for each Cu atom in our tests against measurement. So it makes the real CuCl, CuBr and CuI unstable, and halides with less Cu too stable.", "Without a U, r²SCAN+rVV10 can turn an insulating oxide or halide with moments into a metal.", "r²SCAN+rVV10 can give a metal moments that are too large, or that the real one lacks, and can choose the wrong order."], "caution": "Some of these results are doubtful; see the notes after them.", "structure": {"cell": {"a": 6.441, "b": 6.845, "c": 11.979, "beta": 114.95}, "sites": [["Ag", "4e", 0.3363, 0.1365, 0.8342], ["Cu", "2a", 0, 0, 0], ["Br", "4e", 0.0997, 0.1955, 0.4346], ["Br", "4e", 0.2227, 0.6792, 0.4165], ["Br", "4e", 0.4193, 0.0348, 0.2604]], "relaxed_in": "r²SCAN+rVV10", "starting_structure": "a calculated one from the Alexandria database"}, "values": {"magnetic_order": "antiferromagnetic", "kind_of_order_is_decided_in_this_method": true, "net_moment_μB_per_formula_unit": 0.0, "site_moments_μB": {"Cu": [0.45, -0.45], "Br1": [0.08, -0.08], "Br2": [0.08, -0.08]}, "list_of_orders": [{"order": "spins opposed in none of the Cu–Cu pairs at 6.43 Å, all at 6.87 Å and half at 6.89 Å", "energy_meV_per_magnetic_atom": -4.8}, {"order": "the ground state's order (spins opposed in all of the Cu–Cu pairs at 6.43 Å, all at 6.87 Å and half at 6.89 Å)", "energy_meV_per_magnetic_atom": -3.9}, {"order": "parallel spins", "energy_meV_per_magnetic_atom": 0}, {"order": "spins opposed in all of the Cu–Cu pairs at 6.43 Å, none at 6.87 Å and all at 6.89 Å", "energy_meV_per_magnetic_atom": 0.1}]}, "ground_state": {"method": "r²SCAN+rVV10", "program": "dft", "energy_above_hull_meV_per_atom": 18}, "notes_on_the_results": {"notes": ["By their coarse meshes of k-points, the list's energies can be several meV off.", "The crystal's strongest bonds, judged by their lengths, formed layers before its relaxation, and now form a three-dimensional network.", "Spins are opposed in all of the Cu–Cu pairs at 6.44 Å and in all at 6.85 Å. The spins form alternating (1 1 −1) layers, 4.7 Å apart. With its spins parallel, the net moment is 0.98 μB per formula unit, which counts the spin outside the spheres too.", "This is the lowest state found from 17 collinear starts. The list's distances and energies, per Cu, are from rougher runs with fewer k-points, on the structure relaxed from parallel spins. With the two compared states relaxed and with the full k-points, this state lies 5.6 meV per Cu below parallel spins. The order that is lowest in the list ends 0.3 meV per Cu above this one. The list leaves out further states, from +0.8 up."]}}